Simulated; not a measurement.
{"formula": "Ta2Rh9Cu", "space_group": "P4/mmm", "property": "Bader charges", "method": {"name": "r²SCAN, with Bader's analysis of the density", "program": "our DFT code", "known_error": "In our tests on over 100 crystals, our DFT code's and VASP's mean charges of an element differed by 0.01 e in the median, and by about 0.3 e at most, in perchlorates, where our DFT code's match a calculation with all the electrons."}, "notes": ["Sites are numbered by element in the order of the structure's list, and are given only where an element's atoms differ by 0.05 e or more.", "A Bader charge is not an oxidation state: in a salt it's usually smaller, and in an alloy it also counts how the atoms share the space.", "Our own script averages the atoms' charges, and gives any maximum of the density on a bond between two like atoms of a non-metal or metalloid to those atoms.", "Electrons between the atoms, as in an electride, count as an atom's unless the density has a maximum there.", "The values leave out spin–orbit coupling."], "values": {"mean_charges_e": {"Ta": 1.62, "Rh": -0.39, "Cu": 0.24}, "charges_of_unlike_sites_e": {"Rh1": -0.15, "Rh2": -0.5, "Rh3": -0.49, "Rh4": -0.33}, "mean_basin_volumes_Å3": {"Ta": 11.9, "Rh": 14.9, "Cu": 10.8}}, "structure": {"cell": {"a": 3.842, "c": 11.456}, "sites": [["Ta", "2g", 0, 0, 0.3276], ["Rh", "1c", 0.5, 0.5, 0], ["Rh", "2e", 0, 0.5, 0.5], ["Rh", "2h", 0.5, 0.5, 0.3325], ["Rh", "4i", 0, 0.5, 0.1641], ["Cu", "1a", 0, 0, 0]], "relaxed_in": "r²SCAN", "starting_structure": "a calculated one from the Alexandria database"}, "ground_state": {"method": "r²SCAN", "program": "our DFT code", "energy_above_hull_meV_per_atom": 27, "magnetic_order": "none"}, "run_times": {"this_property": ["Our DFT code, r²SCAN single point with Bader charges (12 atoms, 486 k-points): 53 s on 4 vCPUs (Intel Xeon)."]}}